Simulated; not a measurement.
{"formula": "Na3AsSe3", "space_group": "P2_13", "property": "Bader charges", "method": {"name": "r²SCAN+rVV10, with Bader's analysis of the density", "program": "our DFT code", "known_error": "In our tests on over 100 crystals, our DFT code's and VASP's mean charges of an element differed by 0.01 e in the median, and by about 0.3 e at most, in perchlorates, where our DFT code's match a calculation with all the electrons."}, "notes": ["A Bader charge is not an oxidation state: in a salt it's usually smaller, and in an alloy it also counts how the atoms share the space.", "Our own script averages the atoms' charges, and gives any maximum of the density on a bond between two like atoms of a non-metal or metalloid to those atoms.", "The remaining notes are on the crystal's structure and ground state.", "The gap in r²SCAN+rVV10 is typically 20 to 30% too narrow, by our tests."], "values": {"mean_charges_e": {"Na": 0.85, "As": 0.48, "Se": -1.01}, "mean_basin_volumes_Å3": {"Na": 9.8, "As": 23.6, "Se": 39.4}}, "structure": {"cell": {"a": 8.814}, "sites": [["Na", "4a", 0.0829, 0.0829, 0.0829], ["Na", "4a", 0.3142, 0.3142, 0.3142], ["Na", "4a", 0.8231, 0.8231, 0.8231], ["As", "4a", 0.5294, 0.5294, 0.5294], ["Se", "12b", -0.0006, 0.2294, 0.3884]], "relaxed_in": "r²SCAN+rVV10", "starting_structure": "a calculated one from the Materials Project"}, "ground_state": {"method": "r²SCAN+rVV10", "program": "our DFT code", "energy_above_hull_meV_per_atom": 0, "magnetic_order": "none"}, "run_times": {"this_property": ["Our DFT code, r²SCAN+rVV10 single point with Bader charges (28 atoms, 54 k-points): 22 s on 16 vCPUs (AMD EPYC)."]}}